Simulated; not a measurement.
{"formula": "VCl3", "space_group": "R-3", "property": "relaxed structure and ground state", "method": {"name": "r²SCAN", "program": "ABINIT 10.8.3", "in_general": "The crystal is relaxed with density functional theory in ABINIT, a plane-wave PAW code, using r²SCAN, a meta-GGA functional, with spin. DFT starts from a learned potential's guess (PET-MAD or PET-OMat) where that lies near the starting structure, and from the starting structure too where the guess goes far. A few collinear magnetic orders are tried wherever a moment survives, and the relaxation keeps the starting symmetry unless such an order lowers it. All this is at 0 K, for perfectly ordered crystals, without zero-point energy, spin–orbit coupling, a Hubbard U or long-range dispersion forces. ABINIT's PAW files are the JTH set, which was made with PBE."}, "caution": "Some of these results are doubtful; see the notes after them.", "structure": {"cell": {"a": 6.14, "c": 18.158}, "sites": [["V", "6c", 0, 0, 0.1667], ["Cl", "18f", -0.0001, 0.3629, 0.4251]], "relaxed_in": "r²SCAN", "starting_structure": "a measured one from the Crystallography Open Database", "before_relaxation": {"space_group": "R-3", "cell": {"a": 6.012, "c": 17.34}, "sites": [["V", "6c", 0, 0, 0.1667], ["Cl", "18f", 0, 0.3333, 0.422]]}}, "values": {"volume_Å3_per_atom": 24.7, "density_g_per_cm3": 2.64, "formation_energy_eV_per_atom": -1.628, "band_gap_eV": 0.88, "least_direct_gap_eV": 0.88, "magnetic_order": "antiferromagnetic", "net_spin_moment_μB_per_formula_unit": 0.0, "largest_atomic_spin_moment_μB": 1.74}, "measured": ["Measured at an unlisted temperature: a = 6.012 Å and c = 17.340 Å (Klemm and Krose, Zeitschrift für anorganische und allgemeine Chemie 253, 218, 1947; COD 1536707). Cells that old were often given in kX units, and so may be 0.2% too short. The relaxed volume is 9.2% larger. In the measured cell, the relaxed fractional coordinates put every atom within 0.19 Å of its measured place."], "notes_on_the_results": {"notes": ["Relaxed VCl₃: space group R-3, 8 atoms in the primitive cell, 24.70 Å³ per atom, 2.64 g/cm³", "Neighbours: V has 6 Cl at 2.39 Å [VCl₆ octahedron, angles 84 to 95°]. Cl has 2 V at 2.39 Å (96° apart). The shortest V–V distance is 3.54 Å.", "The strongest bonds, judged by their lengths, form layers, and the shortest contact between those is Cl–Cl at 3.87 Å.", "This relaxation began from a learned potential's guess, far from the starting structure, from which the calculation couldn't be completed.", "Formation energy: −1.628 eV per atom, from bcc V (space group Im-3m) and Cl₂ molecules.", "Magnetism: antiferromagnetic, with no net moment. Spins are opposed in 1/3 of the V–V pairs at 3.54 Å. The spins form (101) layers 1.7 to 3.4 Å apart, two up and two down. The moments within atomic spheres, whose radii are about 0.4 of each atom's shortest bond and so grow with it, are V ±1.74 μB.", "This is the lowest state found from nine collinear starts. On the structure to which parallel spins first relaxed, rougher runs with fewer k-points give the states these energies in meV per V, by the share of V–V pairs that are opposed: 1/3 at 3.58 Å and all at 6.02 Å, −63; this order (1/3 at 3.58 Å and none at 6.02 Å), −52; parallel, 0; none at 3.58 Å and all at 6.02 Å, +3.3; all at 3.58 Å and none at 6.02 Å, +174. With each relaxed and with the full k-points, this state lies 1.3 meV per V below parallel spins. The order that is lowest in the list was relaxed too, and ended clearly higher. The list leaves out further states, from +77 up. In the list, the states at 0, +3.3 and +174 are metals.", "Parallel spins gain 101 meV per V by a distortion that changes the crystal's symmetry, to which an opposed order led, and the comparison allows for that.", "This order strains the crystal by up to 1.1% and shifts atoms by up to 0.05 Å, which is averaged out in the structure above. Before that averaging, V has 6 Cl (2 at 2.33, 2 at 2.40 and 2 at 2.43 Å).", "The list is from before parallel spins gained 101 meV per V, so its differences hold much of that gain, and aren't couplings of the spins.", "Band gap (r²SCAN): 0.88 eV, direct. That is in the zone of the magnetic cell, which is twice as large as the crystal's primitive cell and folds its bands."]}, "run_times": {"this_calculation": ["ABINIT, r²SCAN single point, 17 runs (light settings): from 92 s (8 atoms, 81 k-points) to 6.4 h (16 atoms, 49 k-points, spin-polarised) on 16 vCPUs (AMD EPYC), summing to 19 h.", "The learned potential PET-OMat, finite-difference Hessian to precondition DFT's relaxation, 11 runs: from 7 s (8 atoms) to 12 s (16 atoms) on 4 vCPUs, summing to 1.9 min.", "ABINIT, r²SCAN relaxation, 10 runs (spin-polarised): from 11 min (8 atoms, 3×3×3 k-mesh, 5 steps) to 6.7 h (16 atoms, 75 k-points, 10 steps) on 16 vCPUs (AMD EPYC), summing to 21 h.", "ABINIT, r²SCAN single point, with its SCF unconverged, 2 runs (8 atoms, 128 k-points, spin-polarised): 2.4 to 2.9 h each on 16 vCPUs (AMD EPYC).", "ABINIT, check of an input that wasn't run, unfinished, 2 runs: 1 to 2 s each on 16 vCPUs (AMD EPYC).", "ABINIT, r²SCAN relaxation, with its SCF unconverged, 2 runs (8 atoms, 4×4×4 k-mesh, spin-polarised): 68 to 98 min each on 16 vCPUs (AMD EPYC).", "ABINIT, r²SCAN single point with band energies (16 atoms, 75 k-points, bands at 207 k-points, spin-polarised): 2.1 h on 16 vCPUs (AMD EPYC).", "Together these used 804 vCPU-hours."]}}